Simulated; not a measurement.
{"formula": "Nb3MoMn2", "space_group": "P4/mmm", "property": "magnetocrystalline anisotropy and orbital moments", "method": {"name": "r²SCAN with spin–orbit coupling, in the projected form, by second variation, summed by tetrahedra", "program": "dft", "known_error": "On 20 ferromagnetic metals in our tests, given their measured structures and orders, it had the measured easy direction for 16 and the anisotropy constant within a factor of two for 10, but another order can reverse its sign. r²SCAN has no unique form for spins that can tilt. On 60 random magnets with small cells, in the DFT code but with smearing, older PAW data and coarser k-meshes, the spin–orbit part in its multicollinear form, which we trust less, differed from the projected form's by a median of 21%, and had the other sign for 6. In the projected form, second variation came within 10% of self-consistent runs for 56 of the 58 of those that had both."}, "notes": ["The anisotropy is for 0 K, and includes the dipolar energy. We haven't tested the orbital moments against measurements.", "An element's sites are numbered as they come in the structure.", "The remaining notes are on the crystal's structure and ground state.", "r²SCAN can give a metal moments that are too large, or that the real one lacks, and can choose the wrong order."], "caution": "Some of these results are doubtful; see the notes after them.", "structure": {"cell": {"a": 3.185, "c": 9.373}, "sites": [["Nb", "1a", 0, 0, 0], ["Nb", "2g", 0, 0, 0.3325], ["Mo", "1d", 0.5, 0.5, 0.5], ["Mn", "2h", 0.5, 0.5, 0.16]], "relaxed_in": "r²SCAN", "starting_structure": "a calculated one from the Alexandria database"}, "values": {"anisotropy_constant_MJ_per_m3": -0.16, "anisotropy_energy_meV_per_magnetic_atom": -0.046, "easy_plane_at_right_angles_to": "c", "direction_is_clear_of_the_k_point_error": true, "orbital_moments_μB": {"spins along c": {"Nb1": -0.031, "Nb2": -0.013, "Mn": 0.011}, "spins along a": {"Nb1": -0.031, "Nb2": -0.015, "Mn": 0.011}}}, "ground_state": {"method": "r²SCAN", "program": "dft", "energy_above_hull_meV_per_atom": 82, "magnetic_order": "antiferromagnetic"}, "notes_on_the_results": {"notes": ["In the calculated order, spins are parallel out to 5.41 Å, and opposed in 1/5 of the Mn–Mn pairs at 6.37 Å and in none at 7.04 Å. The real crystal's pattern can be another.", "Spin–orbit coupling is added to the collinear state by second variation. In r²SCAN the spin moments within atomic spheres are Nb1 ±1.01, Nb2 ±0.49, Mn ±2.59 μB. The magnetic atoms are taken to be those of Mn.", "The spins lie in the plane at right angles to c. Along c they cost 0.046 meV per magnetic atom more, so K = −0.155 MJ/m³, to within about 0.011 from the k-points and how they are summed.", "In meV per magnetic atom, the energy along a less that along c is made of −0.0284 from spin–orbit coupling in second variation with smearing, +0.0014 from removing the smearing and −0.0190 from the dipolar fields between the atoms (without a sample's shape). Half the change in each element's spin–orbit energy is Nb +0.0695, Mo −0.0221, Mn −0.0763. That splits what two elements cause together equally between them, and would add up to the first part if second order were exact.", "Orbital moments are means over a site's atoms, projected on orthogonalised (Löwdin) atomic orbitals, in second variation, and positive where parallel to the atom's spin.", "The elements' parts nearly cancel, so second variation may be far off a self-consistent result.", "The dipolar part is summed over the spin density of the run without spin–orbit coupling. It leaves out each atom's field on itself, taking an atom to be all the points that lie nearest to it. With touching spheres as the atoms, it would be −0.0175 meV per magnetic atom, in place of −0.0190.", "In its projected form, r²SCAN sees the spin density only along the direction that is being tested, so a tilt of the spins away from that direction has no exchange field.", "The finest k-mesh has 1,568 points. The directions' energies are summed on it by tetrahedra, which have no smearing but converge more slowly with the k-mesh. The density, the spin and orbital moments and the elements' shares have a Gaussian smearing of 0.1 eV. The PAW data and the cutoff, of 528 eV, are the defaults of the DFT code."]}, "run_times": {"this_property": ["r²SCAN single point (12 atoms, 196 k-points, spin-polarised): 22 s on 4 vCPUs (Intel Xeon).", "NumPy and SciPy, dipolar sum over the spin density: 6 s on 4 vCPUs (Intel Xeon).", "r²SCAN single point with force-theorem magnetic anisotropy, continued from the converged state, 2 runs (12 atoms, 196 k-points, spin-polarised): 67 s and 3.7 min (1,568-point k-mesh for the non-self-consistent bands) on 4 vCPUs (Intel Xeon).", "Together these used 21 vCPU-minutes."]}}